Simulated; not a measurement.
{"formula": "K4Fe2O5", "space_group": "P2_1/c", "property": "lattice thermal conductivity", "of": {"temperature_K": 300}, "method": {"name": "the phonons' Boltzmann equation with three-phonon, four-phonon and isotope scattering but none by spins, and wave-like tunnelling between branches, on forces from r²SCAN+U", "program": "The DFT code, phono3py 4.13 and FourPhonon 1.3, with our own scripts for the force constants", "known_error": "In our test of r²SCAN near 300 K on 44 crystals that are bonded in three dimensions, it lay typically 13% above single crystals' measured values and 50% above polycrystals', and one in ten was off by a factor of 2. None of those was a metal or a magnet, or held hydrogen."}, "notes": ["The crystal is taken as perfectly ordered, and any mixing of its elements on one kind of site, as in a solid solution, would usually lower the conductivity, and greatly if their masses differ widely.", "The conductivity is a mean over directions, for the perfect lattice as it is at 0 K, whether or not that survives to this temperature.", "The force constants were fitted to the forces in 70 randomly displaced supercells, with Born charges found by perturbation theory with PBEsol+U, on the crystal as relaxed in that, with a U of 3.5 eV on Fe.", "The forces are those of the antiferromagnetic state that was calculated, at 0 K. Heat that the spins carry is left out, and so is their scattering of phonons. That scattering would lower the lattice's part, above all where the spins are disordered. In our test at 300 K, MnF₂, MnO and MnTe, and NiO and Fe₂O₃ with a U, came out at 0.7 to 1.4 times their measured conductivities, but Cr₂O₃ at 3.4 times.", "The strongest bonds set the cubic forces' share, which says little of a loosely held atom.", "The carriers' medians are weighted by the heat that each mode carries, and that of the free path needn't be the product of the other two. These medians follow whichever modes still carry the heat, so more scattering can raise them.", "Branches are counted from the lowest at each wavevector.", "The phonons' mesh has 315 wavevectors, and a listed mode's share of the heat is that of all its equivalent wavevectors together. The modes nearest Γ also stand for the longer waves that the mesh misses, so their shares, and those of the lowest frequencies, depend on the mesh.", "Tunnelling between branches is in the conductivity, and is left out of the shares of the heat and of the medians.", "An element's sites are numbered in the order in which the structure lists them.", "The heat capacity and the diffusivity too are the vibrations' alone.", "Wavevectors q are in the reciprocal axes of the conventional cell.", "The remaining notes are on the crystal's structure and ground state.", "In our tests on oxides, the gap in r²SCAN with a U missed measured ones by 0.5 eV on average, and was about as often too wide as too narrow.", "r²SCAN+U can choose the wrong magnetic order, or give one to a crystal that really has none."], "caution": "The crystal's structure or ground state is in some doubt; see the notes after the results.", "values": {"conductivity_W_per_m_K": 1.9, "conductivity_by_axis_W_per_m_K": {"a": 1.8, "b": 2.1, "c": 2.0}, "principal_conductivities_W_per_m_K": [1.5, 2.1, 2.1], "isotopically_pure_conductivity_W_per_m_K": 1.9, "conductivity_in_100_nm_grains_W_per_m_K": 1.6, "conductivity_by_axis_within_one_100_nm_grain_W_per_m_K": {"a": 1.5, "b": 1.8, "c": 1.6}, "frequency_below_which_heat_is_carried_in_100_nm_grains_cm-1": {"50%": 59, "90%": 208}, "percent_of_heat_by_the_lowest_three_branches_in_100_nm_grains": 55, "lattice_thermal_diffusivity_mm2_per_s": 0.91, "isochoric_heat_capacity_MJ_per_m3_K": 2.11, "heat_carriers": {"median_free_path_nm": 15, "median_speed_km_per_s": 2.5, "median_lifetime_ps": 5.4, "percent_of_heat_capacity_that_carries_half_the_heat": 0.67}, "frequency_below_which_heat_is_carried_cm-1": {"50%": 48, "90%": 184}, "percent_of_heat_by_frequency_cm-1": {"0 to 50": 51, "50 to 100": 26, "100 to 150": 9, "150 to 200": 6, "200 to 250": 2, "250 to 300": 1, "over 300": 5}, "percent_of_heat_by_branch": {"1": 18, "2": 27, "3": 20, "4": 3, "5": 2, "6": 2, "7 to 66": 28}, "modes_that_carry_the_most_heat": [{"branch": 3, "at": "q = (0, 0, 1/5)", "equivalent_wavevectors": 2, "frequency_cm-1": 38, "speed_km_per_s": 5.5, "lifetime_ps": 14, "percent_of_heat": 3.6}, {"branch": 3, "at": "q = (0, 1/9, 0)", "equivalent_wavevectors": 2, "frequency_cm-1": 34, "speed_km_per_s": 5.1, "lifetime_ps": 18, "percent_of_heat": 3.6}, {"branch": 2, "at": "q = (1/7, 1/9, 0)", "equivalent_wavevectors": 4, "frequency_cm-1": 32, "speed_km_per_s": 3.1, "lifetime_ps": 22, "percent_of_heat": 3.2}, {"branch": 2, "at": "q = (0, 1/9, 0)", "equivalent_wavevectors": 2, "frequency_cm-1": 21, "speed_km_per_s": 3.3, "lifetime_ps": 35, "percent_of_heat": 3.0}, {"branch": 2, "at": "q = (0, 0, 1/5)", "equivalent_wavevectors": 2, "frequency_cm-1": 23, "speed_km_per_s": 3.3, "lifetime_ps": 31, "percent_of_heat": 2.9}, {"branch": 3, "at": "q = (1/7, 0, −1/5)", "equivalent_wavevectors": 2, "frequency_cm-1": 51, "speed_km_per_s": 5.3, "lifetime_ps": 9.1, "percent_of_heat": 2.4}, {"branch": 2, "at": "q = (1/7, 1/9, −1/5)", "equivalent_wavevectors": 4, "frequency_cm-1": 35, "speed_km_per_s": 2.9, "lifetime_ps": 18, "percent_of_heat": 2.3}, {"branch": 3, "at": "q = (1/7, 0, 0)", "equivalent_wavevectors": 2, "frequency_cm-1": 36, "speed_km_per_s": 4.8, "lifetime_ps": 10, "percent_of_heat": 2.3}], "heat_capacity_weighted_anharmonic_linewidth_percent_of_frequency": 3.4, "cubic_forces_at_classical_thermal_displacements_percent_of_harmonic": 22, "four_phonon_percent_of_heat_carrying_phonons_scattering": 14, "tunnelling_percent_of_conductivity": 23}, "structure": {"cell": {"a": 6.401, "b": 5.923, "c": 9.972, "beta": 103.51}, "sites": [["K", "4e", 0.2332, 0.1213, 0.4836], ["K", "4e", 0.4043, 0.5913, 0.6629], ["Fe", "4e", 0.0932, 0.6135, 0.3449], ["O", "2a", 0, 0, 0], ["O", "4e", 0.0996, 0.1455, 0.7301], ["O", "4e", 0.3633, 0.7341, 0.403]], "relaxed_in": "r²SCAN+U (U = 2.5 eV on Fe)", "starting_structure": "a calculated one from the Materials Project"}, "ground_state": {"method": "r²SCAN+U", "program": "dft", "energy_above_hull_meV_per_atom": 0, "magnetic_order": "antiferromagnetic"}, "notes_on_the_results": {"notes": ["The direction of the lowest principal value lies 25° from the normal to b and c.", "The conductivity would be 13% higher without four-phonon scattering, and unchanged in the relaxation-time approximation.", "Our own correction for the longest sound waves, which phono3py's mesh samples poorly, gives 13% of the conductivity.", "The grains' walls are taken to scatter every phonon. The conductivity in grains includes 0.44 W/(m K) of tunnelling, which was calculated again with the walls' scattering added to the modes' widths. The values by axis within one grain include tunnelling.", "Tunnelling isn't calculated again for the mean values without four-phonon scattering and with one isotope of each element, but is held at 0.44 W/(m K).", "By the fitted force constants, the lowest optical mode at Γ is 59 cm⁻¹, moving the atoms mostly along a, with 74% of its kinetic energy on K (54% on K2 and 20% on K1), 13% on Fe and 13% on O; and the lowest mode of the waves that double the cell, at q = (1/2, 0, 0), is 41 cm⁻¹, with 56% of its kinetic energy on K (34% on K2 and 22% on K1), 23% on O (11% on O2 and 10% on O1) and 21% on Fe. A mode can be low because its atoms are heavy, so these shares needn't show which atom is held most loosely.", "A separate calculation of its harmonic spectrum, by frozen waves, found no imaginary mode at its own wavevectors.", "The remaining notes are on the crystal's structure and ground state.", "Learned potentials relaxed some other structures of this formula and put them higher, and DFT didn't calculate them, so one may still be lower."]}, "run_times": {"this_property": ["Drawing of randomly displaced supercells: 2 s on 4 vCPUs (AMD EPYC).", "r²SCAN+U single point, 74 runs (spin-polarised): from 14 s (66 atoms, 4 k-points) to 72 s (66 atoms, 2×2×2 k-mesh) on 16 vCPUs (AMD EPYC), summing to 38 min.", "PBEsol+U single point (22 atoms, 24 k-points, spin-polarised): 28 s on 4 vCPUs (AMD EPYC).", "PBEsol+U single point (22 atoms, 120 k-points, spin-polarised): 29 s on 16 vCPUs (AMD EPYC).", "PBEsol+U relaxation (22 atoms, 24 k-points, spin-polarised, 5 steps): 17 s on 16 vCPUs (AMD EPYC).", "PBEsol+U single point with band energies, 2 runs (22 atoms, 120 k-points, spin-polarised): 43 s (bands at 32 k-points) and 57 s (bands at 77 k-points) on 16 vCPUs (AMD EPYC).", "PBEsol+U DFPT permittivity and Born charges with their ground state (22 atoms, 48 k-points, further k-points of its own for the field's response, spin-polarised): 65 s on 16 vCPUs (AMD EPYC).", "phono3py and FourPhonon, phonon Boltzmann transport with three-phonon scattering and randomly sampled four-phonon processes, after a fit of force constants to given forces (22 atoms, 315 three-phonon q-points): 10 min on 16 vCPUs (AMD EPYC).", "Together these used 14 vCPU-hours."]}}